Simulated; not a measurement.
{"formula": "Eu2Ge2Se5", "space_group": "P2_1/c", "property": "magnetic ordering temperature, exchange couplings and magnons", "method": {"name": "r²SCAN+U (U = 5.4 eV on Eu) linear response, with a classical Monte Carlo", "program": "The DFT code and UppASD 6.0.2", "known_error": "It gave 0.5 to 2.9 times the measured one, and came within a quarter for none."}, "notes": ["These values belong to the calculated collinear order, which may well not be the real one, and another order would have others.", "The spins are turned slightly, with all the electrons free to relax, and the energy is mapped on E = −Σ J e·e over pairs of unit vectors, so a positive J favours parallel spins.", "The magnons are from linear spin-wave theory without anisotropy.", "The Curie–Weiss temperature is much rougher than an ordering temperature, and can have the wrong sign where couplings compete.", "A coupling's neighbours are the number of such pairs that an atom of its first site has, on average.", "With the same couplings, quantum spins S would have mean-field and Curie–Weiss temperatures (S + 1)/S times as large as these classical ones.", "The model leaves out the spins' dipolar energy, which matters where they order at a few kelvin.", "With a U the couplings and magnons may still be too strong. Classical spins order too low, which can hide that in the temperature.", "An element's sites are numbered as they come in the structure.", "The remaining notes are on the crystal's structure and ground state.", "r²SCAN can make the volume of a compound of divalent Eu 5% too small.", "r²SCAN puts europium's filled 4f states too high, so the real gap may be much wider than r²SCAN's.", "r²SCAN+rVV10 can choose the wrong magnetic order, or give one to a crystal that really has none."], "caution": "The crystal's structure or ground state is in some doubt; see the notes after the results.", "values": {"neel_temperature_K": 7.3, "mean_field_temperature_K": 11, "curie_weiss_temperature_K": -7.8, "model_keeps_the_order": true, "magnon_bandwidth_meV": 0.99, "fastest_magnon_speed_km_per_s": 0.38, "slowest_magnon_speed_km_per_s": 0.31, "mean_spins_with_what_they_induce_μB": {"Eu1": 7.0, "Eu2": 7.01}, "chief_couplings": [{"pair": "Eu1–Eu1", "distance_Å": 4.05, "neighbours": 1, "spins": "parallel", "J_meV": 0.69}, {"pair": "Eu1–Eu1", "distance_Å": 6.32, "neighbours": 2, "spins": "opposed", "J_meV": -0.33}, {"pair": "Eu1–Eu1", "distance_Å": 6.71, "neighbours": 2, "spins": "opposed", "J_meV": -0.21}, {"pair": "Eu1–Eu2", "distance_Å": 4.44, "neighbours": 1, "spins": "parallel", "J_meV": 0.18}, {"pair": "Eu1–Eu2", "distance_Å": 6.08, "neighbours": 1, "spins": "opposed", "J_meV": -0.87}, {"pair": "Eu2–Eu2", "distance_Å": 6.1, "neighbours": 2, "spins": "opposed", "J_meV": -0.7}, {"pair": "Eu2–Eu2", "distance_Å": 6.5, "neighbours": 2, "spins": "opposed", "J_meV": -0.38}]}, "structure": {"cell": {"a": 8.35, "b": 12.211, "c": 11.892, "beta": 130.62}, "sites": [["Eu", "4e", 0.0153, 0.1625, 0.4746], ["Eu", "4e", 0.4688, 0.6951, 0.5199], ["Ge", "4e", 0.1555, 0.0491, 0.1676], ["Ge", "4e", 0.4861, 0.0202, 0.6865], ["Se", "4e", 0.0589, 0.2058, 0.2249], ["Se", "4e", 0.1024, 0.0945, 0.944], ["Se", "4e", 0.2524, 0.5614, 0.9538], ["Se", "4e", 0.3137, 0.5072, 0.2824], ["Se", "4e", 0.4799, 0.7154, 0.789]], "relaxed_in": "r²SCAN+rVV10", "starting_structure": "a measured one from the Crystallography Open Database"}, "ground_state": {"method": "r²SCAN+rVV10", "program": "dft", "energy_above_hull_meV_per_atom": 0, "magnetic_order": "antiferromagnetic", "kind_of_order_is_decided_in_this_method": false}, "notes_on_the_results": {"notes": ["Europium's couplings are weak, so they can be sensitive to the PAW data, to the U, and to the orbitals on which that acts, which here are orthogonalised pseudo-atomic ones.", "In this calculation it is an insulator.", "All of one atom's couplings add up to: Eu1 +2.51, Eu2 +3.03 meV. In such a sum each counts as positive where it favours this order. The model fades them out between 7 and 14 Å, and each sum is of the faded ones, though the chief couplings are given whole. In the model, parallel spins lie 2.4 meV per spin above this order, with the structure held.", "In the model this order is stable against every small turn, so no spiral, canting or other order lies lower.", "The response is on a k-mesh of 24 points, with a smearing of 0.05 eV.", "The remaining notes are on the crystal's structure and ground state.", "Learned potentials relaxed some other structures of this formula and put them higher, and DFT didn't calculate them, so one may still be lower.", "The magnetic order is undecided, since the lowest states are too close to rank with confidence."]}, "run_times": {"this_property": ["r²SCAN+U single point (36 atoms, 24 k-points, spin-polarised, light settings): 31 s on 16 vCPUs (AMD EPYC).", "r²SCAN+U single point with exchange couplings (36 atoms, 24 k-points, spin-polarised): 4.0 min on 60 vCPUs (Intel Xeon).", "UppASD, classical Heisenberg Monte Carlo temperature scan with the model's ground state and spin waves (8 spins and 388 couplings per cell, supercells of some thousands of spins): 86 s on 2 vCPUs (AMD EPYC).", "Together these used 4.2 vCPU-hours."]}}